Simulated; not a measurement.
{"material": "amorphous Ta₉₀Ti₁₀ oxide", "family": "optical oxide films and glasses", "design": {"base": "Ta", "second": "Ti", "second_percent": 10, "third": null, "third_percent": 0, "fourth": null, "fourth_percent": 0}, "nominal_atomic_percent": {"O": 71.01, "Ta": 26.09, "Ti": 2.9}, "method": "One cell of this glass, which learned potentials quenched from the melt and DFT then relaxed. One cell's values scatter about the glass's. Springs kept the hot anions from pairing. So fast a quench leaves more disorder than a real glass has, and the composition may really crystallise or unmix. VASP then calculated the cells in r²SCAN+rVV10 at one k-point, without spin. A cell counts as relaxed if no force is over 0.15 eV/Å. A learned potential proposes how the ions follow a strain or a field, and directions in which it slides are pinned. That can leave one cell's modulus a fifth too high. The moduli are Voigt's averages, an upper bound. Neighbours are counted within 1.32 times the cation's usual distance to its three nearest anions, and their means are over the cations. The mean bond length averages each kind of bond's median. The formation energy is from the elements' crystals and molecules, whose runs had their own cutoff and k-meshes, with no correction. The electrons' responses are plain r²SCAN's. The spectrum is of independent electrons on a finer mesh, with the empty bands raised by HSE06's shift. Tauc's line is fitted where α is 30,000 to 200,000 per cm, and no gap is given where it ends well below the cells' lowest transitions. The index is at 633 nm, from ε∞ in a finite field, with that spectrum's dispersion.", "check_against_measurements": {"summary": "Against measurements on dense films and bulk glasses of oxides and oxynitrides, this method's mean error, and its root-mean-square error in a change, were: density 1% low and 5% (45 cases); Young's modulus 18% low and 21% (29 cases); index 1% high and 3% (34 cases); dielectric constant κ 3% low and 37% (76 cases); Tauc gap 13% low and 23% (31 cases, and 1 with no value). Over amorphous materials of all sorts, they were 1% high and 2% for 50 bond lengths, and 1% high and 13% for 53 coordination numbers. No formation energy or thermal conductivity was compared.", "properties": {"density": {"bar": "met", "least_change_taken_as_resolved": "12%"}, "Young's modulus": {"bar": "missed, with an error in a change of 21% (23% among films), against a bar of 11% and 64% for predicting no change", "least_change_taken_as_resolved": "26%"}, "refractive index": {"bar": "missed, with an error in a change of 4.1% among films, against a bar of 3.5% and 19% for predicting no change", "least_change_taken_as_resolved": "7%"}, "dielectric constant κ": {"bar": "missed, with an error in a change of 37% (45% among films), against a bar of 15% and 90% for predicting no change", "least_change_taken_as_resolved": "57%"}, "Tauc gap": {"bar": "missed, with an error in a change of 23%, against a bar of 9% and 39% for predicting no change", "least_change_taken_as_resolved": "26%"}, "mean bond length": {"bar": "missed, with an error in a change of 2.7% among films, against a bar of 2% and 22% for predicting no change", "least_change_taken_as_resolved": "4%"}, "mean coordination number": {"bar": "missed, with an error in a change of 13% (15% among films), against a bar of 10% and 69% for predicting no change", "least_change_taken_as_resolved": "17%"}}}, "atoms_in_the_cell": {"O": 71, "Ta": 26, "Ti": 3}, "density_g_per_cm3": 7.388, "youngs_modulus_gpa": 100.352, "mean_coordination": 5.586, "mean_bond_length_angstrom": 1.953, "formation_energy_ev_per_atom": -3.044, "static_dielectric_constant": 21.539, "refractive_index": 2.162, "tauc_gap_ev": 4.447, "bulk_modulus_gpa": 69.727, "shear_modulus_gpa": 39.818, "electronic_dielectric_constant": 4.472, "hse06_gap_between_levels_at_gamma_ev": 4.422, "failures": [], "structure_from_the_learned_potential": {"cubic_cell_side_angstrom": 11.101, "positions_angstrom": {"O": [[8.762, 11.01, 4.476], [0.189, 3.393, 2.937], [10.529, 6.728, 7.531], [1.955, 4.006, 1.136], [1.542, 7.808, 6.488], [10.79, 8.84, 1.817], [10.253, 4.859, 1.171], [5.587, 7.168, 9.873], [0.354, 7.632, 10.867], [5.615, 1.023, 9.255], [6.466, 6.32, 4.151], [1.745, 2.593, 5.286], [0.897, 3.736, 9.998], [9.439, 6.83, 2.939], [9.934, 2.419, 5.133], [1.266, 6.311, 2.333], [7.53, 5.796, 1.418], [2.824, 5.437, 5.805], [3.137, 3.809, 3.574], [8.264, 8.092, 6.921], [7.305, 2.329, 4.335], [2.851, 0.002, 9.573], [0.129, 5.546, 4.947], [3.112, 7.653, 0.506], [3.01, 3.39, 7.486], [3.712, 0.62, 1.352], [2.312, 9.0, 2.831], [5.141, 10.89, 7.003], [4.168, 4.983, 9.738], [9.157, 8.906, 9.255], [3.706, 6.473, 3.588], [7.431, 0.597, 1.758], [4.718, 8.393, 5.35], [6.848, 4.699, 10.335], [8.921, 6.86, 10.523], [5.124, 4.484, 5.183], [5.886, 10.77, 4.283], [4.984, 6.288, 7.118], [10.408, 10.359, 10.712], [7.465, 6.023, 8.159], [7.823, 3.279, 0.972], [3.299, 2.414, 9.987], [4.414, 5.242, 1.208], [10.96, 1.244, 9.002], [10.042, 1.594, 1.542], [0.472, 0.15, 5.559], [8.736, 4.488, 3.647], [10.564, 8.856, 5.437], [1.13, 1.52, 0.222], [1.949, 5.71, 8.371], [2.699, 10.138, 6.442], [0.974, 0.785, 2.884], [9.087, 10.599, 7.129], [4.488, 2.013, 5.895], [5.822, 7.943, 1.794], [5.745, 3.595, 7.992], [0.251, 4.111, 7.307], [7.163, 1.365, 6.693], [6.019, 3.82, 2.774], [4.911, 9.967, 10.872], [0.487, 10.006, 8.368], [3.353, 0.006, 4.066], [8.999, 2.599, 7.835], [5.33, 2.417, 0.417], [9.516, 4.975, 9.218], [8.395, 0.677, 9.954], [7.817, 8.585, 4.128], [1.705, 10.042, 0.627], [7.681, 4.252, 5.979], [9.725, 3.048, 10.661], [8.264, 8.649, 1.257]], "Ta": [[1.091, 0.043, 10.194], [8.54, 1.575, 0.523], [5.715, 5.484, 8.635], [2.662, 4.047, 9.183], [2.461, 10.854, 2.432], [4.372, 10.239, 5.486], [1.369, 8.057, 1.405], [1.083, 5.975, 6.726], [0.936, 9.634, 6.586], [0.287, 3.122, 0.941], [9.826, 8.572, 0.133], [5.91, 4.061, 0.938], [7.596, 7.439, 2.557], [4.292, 0.895, 10.594], [8.98, 7.069, 8.445], [7.301, 0.628, 3.652], [0.392, 1.686, 4.488], [4.75, 6.461, 5.144], [10.388, 5.237, 3.31], [5.588, 1.735, 7.485], [8.709, 4.937, 11.036], [8.818, 9.304, 5.606], [4.888, 8.17, 0.175], [2.926, 5.164, 2.352], [10.48, 3.301, 8.706], [3.416, 3.544, 5.545]], "Ti": [[9.567, 10.839, 8.831], [8.394, 2.656, 6.108], [6.967, 4.409, 4.25]]}}, "structure_relaxed_by_dft": {"cubic_cell_side_angstrom": 11.038, "positions_angstrom": {"O": [[8.834, 10.976, 4.362], [0.218, 3.396, 2.959], [10.546, 6.732, 7.528], [1.977, 3.97, 1.119], [1.609, 7.787, 6.426], [10.66, 8.845, 1.832], [10.198, 4.814, 1.169], [5.513, 7.055, 9.831], [0.299, 7.612, 10.824], [5.652, 0.99, 9.254], [6.401, 6.296, 4.084], [1.738, 2.571, 5.261], [0.877, 3.745, 9.981], [9.368, 6.809, 2.865], [9.886, 2.464, 5.175], [1.172, 6.252, 2.362], [7.428, 5.747, 1.381], [2.835, 5.39, 5.76], [3.142, 3.797, 3.54], [8.284, 8.028, 6.834], [7.281, 2.332, 4.295], [2.845, 10.955, 9.496], [0.118, 5.554, 4.964], [3.021, 7.547, 0.563], [3.056, 3.405, 7.434], [3.72, 0.595, 1.349], [2.223, 8.943, 2.875], [5.168, 10.754, 7.06], [4.223, 4.795, 9.786], [9.071, 8.881, 9.192], [3.61, 6.485, 3.593], [7.351, 0.574, 1.717], [4.68, 8.349, 5.343], [6.848, 4.636, 10.213], [8.827, 6.843, 10.475], [5.113, 4.435, 5.129], [5.934, 10.706, 4.364], [4.931, 6.224, 7.091], [10.304, 10.357, 10.67], [7.434, 5.988, 8.097], [7.751, 3.253, 0.939], [3.232, 2.31, 9.847], [4.415, 5.325, 1.24], [10.905, 1.257, 8.896], [9.948, 1.642, 1.59], [0.473, 0.159, 5.512], [8.693, 4.473, 3.6], [10.555, 8.789, 5.336], [1.096, 1.489, 0.199], [2.043, 5.718, 8.352], [2.687, 10.143, 6.446], [0.983, 0.806, 2.843], [9.068, 10.551, 7.031], [4.456, 1.895, 5.87], [5.725, 7.895, 1.814], [5.747, 3.541, 7.922], [0.342, 4.088, 7.295], [7.151, 1.332, 6.641], [5.955, 3.763, 2.7], [4.842, 9.85, 10.808], [0.47, 9.942, 8.354], [3.38, 11.036, 4.047], [8.861, 2.718, 7.841], [5.228, 2.434, 0.362], [9.524, 4.985, 9.19], [8.327, 0.69, 9.834], [7.756, 8.577, 4.07], [1.687, 9.959, 0.634], [7.613, 4.291, 5.913], [9.673, 3.005, 10.587], [8.128, 8.628, 1.236]], "Ta": [[1.091, 11.03, 10.119], [8.474, 1.553, 0.502], [5.701, 5.414, 8.591], [2.651, 4.016, 9.148], [2.457, 10.784, 2.438], [4.38, 10.196, 5.505], [1.285, 8.013, 1.443], [1.133, 5.964, 6.702], [0.935, 9.595, 6.546], [0.29, 3.088, 0.929], [9.703, 8.563, 0.146], [5.838, 4.079, 0.864], [7.502, 7.384, 2.552], [4.269, 0.844, 10.53], [8.951, 7.031, 8.392], [7.303, 0.621, 3.621], [0.365, 1.713, 4.439], [4.691, 6.421, 5.124], [10.359, 5.24, 3.295], [5.581, 1.669, 7.468], [8.667, 4.908, 10.968], [8.812, 9.264, 5.525], [4.8, 8.059, 0.191], [2.895, 5.166, 2.341], [10.441, 3.258, 8.648], [3.43, 3.479, 5.508]], "Ti": [[9.499, 10.786, 8.755], [8.321, 2.707, 6.102], [6.916, 4.367, 4.157]]}}, "run_times": ["melt and quench on the learned potential PET-MAD-S 1.6 (with VASP's single points, to correct its pressure), 6 runs (100 atoms): 4,305 to 9,550 s each on 4 vCPUs (AMD EPYC, Intel Xeon).", "r²SCAN+rVV10 relaxation in VASP, 6 runs (100 atoms): 669 to 3,731 s each on 16 vCPUs (AMD EPYC, Intel Xeon).", "r²SCAN response to a field in VASP, 4 runs (100 atoms): 1,489 to 3,689 s each on 16 vCPUs (AMD EPYC, Intel Xeon).", "r²SCAN+rVV10 force constants in VASP, 4 runs (100 atoms): 542 to 1,099 s each on 16 vCPUs (AMD EPYC, Intel Xeon).", "r²SCAN+rVV10 elastic constants in VASP, 6 runs (100 atoms): 961 to 2,087 s each on 16 vCPUs (AMD EPYC, Intel Xeon).", "HSE06 levels in VASP, 4 runs (100 atoms): 225 to 354 s each on 16 vCPUs (AMD EPYC, Intel Xeon).", "r²SCAN optical spectrum in VASP, 4 runs (100 atoms): 628 to 964 s each on 16 vCPUs (AMD EPYC, Intel Xeon)."]}